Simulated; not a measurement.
{"formula": "NpPO4", "space_group": "P2_1/c", "property": "Bader charges", "method": {"name": "r²SCAN+U (U = 1 eV on Np), with Bader's analysis of the density", "program": "our DFT code", "known_error": "In our tests on over 100 crystals, our DFT code's and VASP's mean charges of an element differed by 0.01 e in the median, and by about 0.3 e at most, in perchlorates, where our DFT code's match a calculation with all the electrons."}, "notes": ["A Bader charge is not an oxidation state: in a salt it's usually smaller, and in an alloy it also counts how the atoms share the space.", "Our own script averages the atoms' charges, and gives any maximum of the density on a bond between two like atoms of a non-metal or metalloid to those atoms.", "The values leave out spin–orbit coupling.", "The remaining notes are on the crystal's structure and ground state.", "The ground state's moments on neptunium are the spins alone, without the orbital moments that spin–orbit coupling brings. The real moments on neptunium, and their order, may be quite different, or they may vanish.", "With spin–orbit coupling a gap in r²SCAN+U is usually too narrow, so it needn't be nearer the real one than the gap without.", "r²SCAN+U can choose the wrong magnetic order, or give one to a crystal that really has none."], "caution": "The crystal's structure or ground state is in some doubt; see the notes after the results.", "values": {"mean_charges_e": {"Np": 2.32, "P": 3.87, "O": -1.55}, "mean_basin_volumes_Å3": {"Np": 17.9, "P": 2.7, "O": 13.7}}, "structure": {"cell": {"a": 6.476, "b": 7.042, "c": 8.22, "beta": 126.42}, "sites": [["Np", "4e", 0.1828, 0.1641, 0.2833], ["P", "4e", 0.3073, 0.6641, 0.1946], ["O", "4e", 0.1154, 0.6682, 0.6174], ["O", "4e", 0.1959, 0.5072, 0.252], ["O", "4e", 0.3299, 0.6061, 0.0251], ["O", "4e", 0.4173, 0.2162, 0.1287]], "relaxed_in": "r²SCAN+U (U = 1 eV on Np)", "starting_structure": "a guess, made by putting other elements into another crystal's structure, and relaxing or resizing it with learned potentials"}, "ground_state": {"method": "r²SCAN+U", "program": "our DFT code", "energy_above_hull_meV_per_atom": 0, "magnetic_order": "ferrimagnetic", "kind_of_order_is_decided_in_this_method": false}, "notes_on_the_results": {"notes": ["The remaining notes are on the crystal's structure and ground state.", "The magnetic order is undecided, since the lowest states are too close to rank with confidence.", "The gap depends on the order: in r²SCAN+U and on the same k-points, another state, with opposed spins and no net moment, has a gap that is 0.08 eV wider."]}, "run_times": {"this_property": ["Our DFT code, r²SCAN+U single point with Bader charges (24 atoms, 144 k-points, spin-polarised): 2.5 min on 16 vCPUs (AMD EPYC)."]}}